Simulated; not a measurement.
{"series": "Crystals in P4/nmm with 2 Hf, 2 Si and 2 X in the primitive cell: Hall coefficients", "what_changes": "the element X, and at times its site or the structure's type", "about": "These values are gathered from the members' own records, and the series may have further members that aren't given here. A pair of members is compared in the methods that have both. The methods disagree on it if two put it in opposite orders, each by more than any stated margin, and it's otherwise too close to tell if one is within that margin. Signs are counted likewise. A percentage is null where the mean size is within the margin. Agreement between methods doesn't show that they're right.", "quantities": [{"quantity": "the mean weak-field Hall coefficient at 295 K, for equal mean free paths, in 1e-10 m³/C", "methods_and_checks": ["Plane-wave PAW DFT, on perfect crystals at zero pressure, some of which may really be disordered, or stable only at another pressure or temperature. The main method is r²SCAN. Every method takes the main one's 0 K lattice. The transport is semiclassical, and the scattering isn't calculated: all states are assumed to have equal paths. The mean is a third of the Hall tensor's trace, and is negative for electrons. Our Hall coefficients missed their lab check, which was fixed beforehand for equal paths. In 15 nonmagnetic compounds at room temperature, two of them silicides and none an aluminide, the main method's differed from the measured ones by a median 59%, with one sign wrong, and 5 of 14 elements' signs were wrong too. For equal times the compounds' differed by 57%, with no sign wrong. With the phonons' own scattering they differed by 39%, with no sign wrong, in the 14 that gave a value. Most of the measurements are of films or were read off figures, and three doubtful ones were left out. Other studies of three of our worst misses, which we looked for only afterwards, differ from those used by up to tenfold and lie nearer to ours, so these figures may overstate our errors up to twofold."], "members": [{"member": "HfVSi (P4/nmm)", "note": "In HSE06 the program warned of a possible lower state, with a gap or unpaired spins, though true metals can get that warning too. None was searched for. In r²SCAN its ρλ differs 2.3-fold between directions, so a polycrystal's Hall coefficient can lie far from this mean.", "r²SCAN": 1.5, "PBEsol": 1.59, "LAK": 1.37, "HSE06": 1.76, "r²SCAN with spin–orbit coupling": 1.37}, {"member": "HfSiSe (P4/nmm)", "note": "In r²SCAN its ρλ differs 6.9-fold between directions, so a polycrystal's Hall coefficient can lie far from this mean.", "r²SCAN": -18.4, "PBEsol": -20.1, "LAK": -16.8, "HSE06": -18.3, "r²SCAN with spin–orbit coupling": -18.9}, {"member": "HfSiTe (P4/nmm)", "note": "Dispersion may matter to its structure, and was left out, so any weakly bound layers or chains may lie too far apart. In r²SCAN its ρλ differs 14-fold between directions, so a polycrystal's Hall coefficient can lie far from this mean.", "r²SCAN": -6.21, "PBEsol": -6.51, "LAK": -5.89, "HSE06": -6.42, "r²SCAN with spin–orbit coupling": -5.72}], "agreement": {"margin": 0.05, "all methods": {"on_each_member's_sign": {"agree": 3, "disagree": 0}, "on_each_pair's_order": {"agree": 3, "disagree": 0}}, "PBEsol against r²SCAN": {"on_each_member's_sign": {"agree": 3, "disagree": 0}, "on_each_pair's_order": {"agree": 3, "disagree": 0}, "mean_difference": -0.637, "mean_absolute_difference_as_percent_of_the_mean_size": 8.0, "mean_absolute_difference_in_changes_between_members_as_percent_of_their_mean_size": 9.0}, "LAK against r²SCAN": {"on_each_member's_sign": {"agree": 3, "disagree": 0}, "on_each_pair's_order": {"agree": 3, "disagree": 0}, "mean_difference": 0.597, "mean_absolute_difference_as_percent_of_the_mean_size": 7.9, "mean_absolute_difference_in_changes_between_members_as_percent_of_their_mean_size": 8.7}, "HSE06 against r²SCAN": {"on_each_member's_sign": {"agree": 3, "disagree": 0}, "on_each_pair's_order": {"agree": 3, "disagree": 0}, "mean_difference": 0.05, "mean_absolute_difference_as_percent_of_the_mean_size": 2.2, "mean_absolute_difference_in_changes_between_members_as_percent_of_their_mean_size": 2.4}, "r²SCAN with spin–orbit coupling against r²SCAN": {"on_each_member's_sign": {"agree": 3, "disagree": 0}, "on_each_pair's_order": {"agree": 3, "disagree": 0}, "mean_difference": -0.0467, "mean_absolute_difference_as_percent_of_the_mean_size": 4.3, "mean_absolute_difference_in_changes_between_members_as_percent_of_their_mean_size": 5.0}}}, {"quantity": "the mean weak-field Hall coefficient at 295 K, for equal relaxation times, in 1e-10 m³/C", "methods_and_checks": ["Plane-wave PAW DFT, on perfect crystals at zero pressure, some of which may really be disordered, or stable only at another pressure or temperature. The main method is r²SCAN. Every method takes the main one's 0 K lattice. The transport is semiclassical, and the scattering isn't calculated: all states are assumed to have equal times. The mean is a third of the Hall tensor's trace, and is negative for electrons. Our Hall coefficients missed their lab check, which was fixed beforehand for equal paths. In 15 nonmagnetic compounds at room temperature, two of them silicides and none an aluminide, the main method's differed from the measured ones by a median 59%, with one sign wrong, and 5 of 14 elements' signs were wrong too. For equal times the compounds' differed by 57%, with no sign wrong. With the phonons' own scattering they differed by 39%, with no sign wrong, in the 14 that gave a value. Most of the measurements are of films or were read off figures, and three doubtful ones were left out. Other studies of three of our worst misses, which we looked for only afterwards, differ from those used by up to tenfold and lie nearer to ours, so these figures may overstate our errors up to twofold."], "members": [{"member": "HfVSi (P4/nmm)", "note": "In HSE06 the program warned of a possible lower state, with a gap or unpaired spins, though true metals can get that warning too. None was searched for. In r²SCAN its ρλ differs 2.3-fold between directions, so a polycrystal's Hall coefficient can lie far from this mean.", "r²SCAN": 2.31, "PBEsol": 2.61, "LAK": 1.94, "HSE06": 1.95, "r²SCAN with spin–orbit coupling": 1.69}, {"member": "HfSiSe (P4/nmm)", "note": "In r²SCAN its ρλ differs 6.9-fold between directions, so a polycrystal's Hall coefficient can lie far from this mean.", "r²SCAN": -8.42, "PBEsol": -9.22, "LAK": -7.12, "HSE06": -7.97, "r²SCAN with spin–orbit coupling": -9.11}, {"member": "HfSiTe (P4/nmm)", "note": "Dispersion may matter to its structure, and was left out, so any weakly bound layers or chains may lie too far apart. In r²SCAN its ρλ differs 14-fold between directions, so a polycrystal's Hall coefficient can lie far from this mean.", "r²SCAN": -0.747, "PBEsol": -1.62, "LAK": -0.091, "HSE06": -0.356, "r²SCAN with spin–orbit coupling": -0.926}], "agreement": {"margin": 0.05, "all methods": {"on_each_member's_sign": {"agree": 3, "disagree": 0}, "on_each_pair's_order": {"agree": 3, "disagree": 0}}, "PBEsol against r²SCAN": {"on_each_member's_sign": {"agree": 3, "disagree": 0}, "on_each_pair's_order": {"agree": 3, "disagree": 0}, "mean_difference": -0.458, "mean_absolute_difference_as_percent_of_the_mean_size": 17.2, "mean_absolute_difference_in_changes_between_members_as_percent_of_their_mean_size": 10.9}, "LAK against r²SCAN": {"on_each_member's_sign": {"agree": 3, "disagree": 0}, "on_each_pair's_order": {"agree": 3, "disagree": 0}, "mean_difference": 0.529, "mean_absolute_difference_as_percent_of_the_mean_size": 20.3, "mean_absolute_difference_in_changes_between_members_as_percent_of_their_mean_size": 15.6}, "HSE06 against r²SCAN": {"on_each_member's_sign": {"agree": 3, "disagree": 0}, "on_each_pair's_order": {"agree": 3, "disagree": 0}, "mean_difference": 0.16, "mean_absolute_difference_as_percent_of_the_mean_size": 10.5, "mean_absolute_difference_in_changes_between_members_as_percent_of_their_mean_size": 7.5}, "r²SCAN with spin–orbit coupling against r²SCAN": {"on_each_member's_sign": {"agree": 3, "disagree": 0}, "on_each_pair's_order": {"agree": 3, "disagree": 0}, "mean_difference": -0.496, "mean_absolute_difference_as_percent_of_the_mean_size": 13.0, "mean_absolute_difference_in_changes_between_members_as_percent_of_their_mean_size": 4.8}}}, {"quantity": "the transverse magnetoresistance at 295 K, in 10 T and for a path of 10 nm, in %", "methods_and_checks": ["Plane-wave PAW DFT, on perfect crystals at zero pressure, some of which may really be disordered, or stable only at another pressure or temperature. The main method is r²SCAN. Every method takes the main one's 0 K lattice. The transport is semiclassical, and the scattering isn't calculated: all states are assumed to have equal paths. It's a mean over three axes at right angles, and has no lab check."], "members": [{"member": "HfVSi (P4/nmm)", "note": "In HSE06 the program warned of a possible lower state, with a gap or unpaired spins, though true metals can get that warning too. None was searched for.", "r²SCAN": 1.1, "PBEsol": 1.3, "LAK": 1.0, "HSE06": 1.1, "r²SCAN with spin–orbit coupling": 1.2}, {"member": "HfSiSe (P4/nmm)", "r²SCAN": 5.3, "PBEsol": 4.9, "LAK": 5.3, "HSE06": 5.3, "r²SCAN with spin–orbit coupling": 5.1}, {"member": "HfSiTe (P4/nmm)", "note": "Dispersion may matter to its structure, and was left out, so any weakly bound layers or chains may lie too far apart.", "r²SCAN": 3.1, "PBEsol": 2.7, "LAK": 3.2, "HSE06": 3.2, "r²SCAN with spin–orbit coupling": 3.1}], "agreement": {"margin": 0.01, "all methods": {"on_each_member's_sign": {"agree": 3, "disagree": 0}, "on_each_pair's_order": {"agree": 3, "disagree": 0}}, "PBEsol against r²SCAN": {"on_each_member's_sign": {"agree": 3, "disagree": 0}, "on_each_pair's_order": {"agree": 3, "disagree": 0}, "mean_difference": -0.2, "mean_absolute_difference_as_percent_of_the_mean_size": 10.5, "mean_absolute_difference_in_changes_between_members_as_percent_of_their_mean_size": 14.3}, "LAK against r²SCAN": {"on_each_member's_sign": {"agree": 3, "disagree": 0}, "on_each_pair's_order": {"agree": 3, "disagree": 0}, "mean_difference": 0.0, "mean_absolute_difference_as_percent_of_the_mean_size": 2.1, "mean_absolute_difference_in_changes_between_members_as_percent_of_their_mean_size": 4.8}, "HSE06 against r²SCAN": {"on_each_member's_sign": {"agree": 3, "disagree": 0}, "on_each_pair's_order": {"agree": 3, "disagree": 0}, "mean_difference": 0.0333, "mean_absolute_difference_as_percent_of_the_mean_size": 1.1, "mean_absolute_difference_in_changes_between_members_as_percent_of_their_mean_size": 2.4}, "r²SCAN with spin–orbit coupling against r²SCAN": {"on_each_member's_sign": {"agree": 3, "disagree": 0}, "on_each_pair's_order": {"agree": 3, "disagree": 0}, "mean_difference": -0.0333, "mean_absolute_difference_as_percent_of_the_mean_size": 3.2, "mean_absolute_difference_in_changes_between_members_as_percent_of_their_mean_size": 7.1}}}]}